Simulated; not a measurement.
{"formula": "NaMo6Br13", "space_group": "P-1", "property": "refractive index and optical absorption", "method": {"name": "r²SCAN+U+rVV10 by independent particles, moved to HSE06's gap, without excitons, local fields, phonons or spin–orbit coupling", "program": "dft", "known_error": "We have no test on magnets, and in our tests on 54 other crystals with direct gaps over 1.2 eV, it missed the refractive index measured below the gap by 3% on average."}, "notes": ["In a magnet one shift for all transitions is crude, and those within an ion's own shell, which colour many such crystals, are missing.", "The onsets share the error of HSE06's gap. We have no test on such crystals, and in our tests on other compounds of early transition metals HSE06 was usually wider than the measured gap, mostly an edge of absorption, by 0.4 to 1.0 eV.", "Coordinates of k are in the reciprocal axes of the conventional cell.", "The remaining notes are on the crystal's structure and ground state.", "A U works against bonds between atoms of Mo or W, and favours moments in their place. There are such bonds in this crystal, whose energy above the hull may therefore be much too high, unless the competing phases have them too.", "r²SCAN+U+rVV10 can choose the wrong magnetic order, or give one to a crystal that really has none.", "A U can give moments to a compound with one d electron that really has none, as it does the metal SrVO₃, and VO₂, whose ions really pair."], "caution": "The crystal's structure or ground state is in some doubt; see the notes after the results.", "structure": {"cell": {"a": 9.303, "b": 9.433, "c": 14.582, "alpha": 96.79, "beta": 100.97, "gamma": 115.52}, "sites": [["Na", "2i", 0.0087, 0.2619, 0.227], ["Mo", "2i", 0.3026, 0.4924, 0.9386], ["Mo", "2i", 0.3137, 0.8822, 0.5401], ["Mo", "2i", 0.3708, 0.0429, 0.4046], ["Mo", "2i", 0.3991, 0.2767, 0.9752], ["Mo", "2i", 0.4448, 0.508, 0.1157], ["Mo", "2i", 0.4573, 0.8141, 0.4155], ["Br", "2i", 0.0288, 0.489, 0.8586], ["Br", "2i", 0.0495, 0.7103, 0.5914], ["Br", "2i", 0.1435, 0.7405, 0.3645], ["Br", "2i", 0.1449, 0.2728, 0.0291], ["Br", "2i", 0.1851, 0.0795, 0.2617], ["Br", "2i", 0.2296, 0.1161, 0.5298], ["Br", "2i", 0.2549, 0.262, 0.7972], ["Br", "2i", 0.2608, 0.9649, 0.9348], ["Br", "2i", 0.3444, 0.7174, 0.076], ["Br", "2i", 0.3786, 0.5343, 0.2909], ["Br", "2i", 0.4025, 0.6523, 0.5509], ["Br", "2i", 0.4602, 0.7077, 0.8466], ["Br", "2i", 0.4785, 0.0217, 0.7174]], "relaxed_in": "r²SCAN+U+rVV10 (U = 2.7 eV on Mo)", "starting_structure": "a measured one from the Crystallography Open Database"}, "values": {"refractive_index_at_long_wavelengths": 2.46, "electronic_permittivity": 6.06, "refractive_index_at_589_nm": 2.67, "refractive_index_at_589_nm_by_polarisation": {"at 34° from c": 2.65, "at 19° from b": 2.66, "at 53° from a": 2.71}, "birefringence_at_long_wavelengths": 0.041, "birefringence_at_589_nm": 0.062, "abbe_number": 8.1, "onset_of_direct_absorption_at_1_per_μm_eV": 3.17, "onset_above_band_gap_eV": 0.08, "onset_of_direct_absorption_at_10_per_μm_eV": 3.32, "direct_absorption_at_589_nm_per_μm": 0, "efficiency_of_an_ideal_solar_cell_0.5_μm_thick_by_direct_absorption_percent": 3.0}, "ground_state": {"method": "r²SCAN+U+rVV10", "program": "dft", "energy_above_hull_meV_per_atom": 278, "magnetic_order": "ferrimagnetic"}, "notes_on_the_results": {"notes": ["Every transition is moved up by 0.40 eV, which makes the least direct gap 3.13 eV, as in HSE06. The band gap in HSE06 is 3.09 eV, and without phonons nothing is absorbed between the two.", "The transition across r²SCAN+U+rVV10's least direct gap, at a point near k = (0.28, 0.01, 0.03), is weak: its Kane energy 2|p|²/m is 0.12 eV, as a mean over polarisations. The first transition at that point whose mean Kane energy is 1 eV or more lies 0.23 eV higher.", "The polarisations' onsets lie close together: their spread, from where one reaches 1 per μm to where all do, is 0.08 eV.", "Up to 10 eV, the mean ε₂, smoothed by 0.1 eV, has peaks of 11 at 3.7 eV, 4.5 at 6.4 eV and 4.0 at 8.9 eV.", "Sunlight (AM1.5G) offers 1.4 mA/cm² above the band gap of 3.09 eV, of which a film 500 nm thick on a mirror, with no reflection at its front, absorbs 1.2. With only the radiative loss of a perfect absorber with that gap, a film's efficiency would be 3.0%.", "HSE06 loses the moments that r²SCAN+U+rVV10 has, so its gap is that of a state without any.", "The remaining notes are on the crystal's structure and ground state.", "The lowest calculated mixture of competing phases rests on the fitted energy of Mo, with which that metal's compounds are usually off by 0.1 eV for each of its atoms, and seldom by over 0.3. Alloys and other metal-rich compounds of Mo are left out in r²SCAN+U+rVV10, and one of them might lower the mixture.", "The gap in r²SCAN+U+rVV10 may be too narrow, but a U on Mo or W can also open a gap in a crystal that is really a metal."]}, "run_times": {"this_property": ["HSE06 single point with band energies (40 atoms, 4 k-points, bands at 9 k-points, spin-polarised): 2.0 min on 32 vCPUs (AMD EPYC).", "PBEsol+U single point (40 atoms, 4 k-points, spin-polarised): 52 s on 4 vCPUs (AMD EPYC).", "HSE06 single point (40 atoms, 4 k-points, spin-polarised): 59 s on 32 vCPUs (AMD EPYC).", "r²SCAN+U+rVV10 single point with independent-particle optics (40 atoms, 48 k-points, 440 bands, k·p interpolation between the k-points, spin-polarised): 8.2 min on 16 vCPUs (AMD EPYC).", "r²SCAN+U+rVV10 single point with independent-particle optics (40 atoms, 48 k-points, 1 k-point for the optics, 144 empty bands, spin-polarised): 23 min on 16 vCPUs (AMD EPYC).", "Together these used 9.9 vCPU-hours."]}}